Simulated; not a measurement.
{"formula": "WMo2", "space_group": "Cmmm", "property": "orbital make-up of the electronic states", "method": {"name": "r²SCAN, with Löwdin's projections of the states", "program": "our DFT code", "known_error": "In our tests on 61 crystals, our DFT code and VASP agreed within 0.05 eV on a centre and 1 point on a share nine times in ten, but another choice of orbitals often changes a share by 10 to 60% of itself, and typically moves a centre by 0.1 eV, or by 0.3 for an early metal's d and 0.7 for a metal's p."}, "notes": ["Our DFT code projects the states on free atoms' orbitals, made orthogonal by Löwdin's method, and our own script averages over energy, so counts and shares are approximate.", "A shell's centre is the mean energy of the middle 80% of its filled states, over all its element's atoms, and its marks are the means around their 10% and 90% points. Its count includes its share of the bonds, so a formally empty shell has one too.", "Energies are from the Fermi level, and states are counted down to −17 eV. A shell may have gaps between its marks, so its centre is a mean and needn't be a level. Weight in a distant band can pull a mark far out, and the centre too.", "Densities of states are of both spins, and are converged to about 5%, except beside narrow peaks and in dips. Those at the Fermi level are averaged over about 0.1 eV, so beside a steep edge they take in its tail.", "The rest of the states lies in shells that aren't named, such as most elements' outer s, or in no orbital, as between the atoms. Most metals' empty p shells aren't projected on, so their neighbours' counts and shares take in part of that weight.", "These states are calculated without spin–orbit coupling, which would split W 5d."], "structure": {"cell": {"a": 4.465, "b": 13.39, "c": 3.156}, "sites": [["W", "4i", 0, 0.3333, 0], ["Mo", "2a", 0, 0, 0], ["Mo", "2c", 0.5, 0, 0.5], ["Mo", "4j", 0, 0.1665, 0.5]], "relaxed_in": "r²SCAN", "starting_structure": "a calculated one from the Alexandria database"}, "values": {"filled_shells": {"W 5d": {"electrons_per_atom": 4.8, "centre_eV": -3.09, "lower_mark_eV": -5.0, "upper_mark_eV": -1.3}, "Mo 4d": {"electrons_per_atom": 5.2, "centre_eV": -3.02, "lower_mark_eV": -5.0, "upper_mark_eV": -1.1}}, "states_at_the_fermi_level_per_eV_per_atom": 0.49, "mean_states_per_eV_per_atom_in_ranges_from_the_fermi_level": {"−1.5 to 0 eV": 0.54, "−0.3 to 0 eV": 0.49, "0 to 0.3 eV": 0.47, "0 to 1.5 eV": 0.82}, "shares_at_the_fermi_level_percent": {"Mo 4d": 66, "W 5d": 21, "the rest": 14}, "states_at_the_fermi_level_per_eV_per_atom_of_its_element": {"W 5d": 0.31, "Mo 4d": 0.49}}, "ground_state": {"method": "r²SCAN", "program": "our DFT code", "energy_above_hull_meV_per_atom": 2, "magnetic_order": "none"}, "notes_on_the_results": {"notes": ["Within 1.5 eV of the Fermi level the density of states, per eV and atom and averaged over about 0.1 eV, is highest (1.14) at the lower end of that range. Within 1.5 eV of the Fermi level it is lowest (0.42) at −0.60 eV."]}, "run_times": {"this_property": ["Our DFT code, r²SCAN single point with density of states (6 atoms, 891 k-points, 5,376-point k-mesh for the density of states): 25 s on 16 vCPUs (Intel Xeon)."]}}